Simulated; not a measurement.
{"formula": "C3H10N2O2", "space_group": "Pna2_1", "property": "band gap", "method": {"name": "HSE06, without phonons or spin–orbit coupling, but for the values that name the coupling", "program": "dft", "known_error": "In our tests on crystals of molecules or rare-gas atoms, HSE06's gap was 2 to 4.6 eV narrower than our G₀W₀'s and 3.8 narrower than one measured band gap, though 0.3 above one edge of absorption."}, "values": {"band_gap_eV": 6.31, "gap_type": "direct", "valence_top_at": "Γ", "conduction_bottom_at": "Γ", "least_direct_gap_eV": 6.31, "band_gap_with_spin_orbit_eV": 6.31}, "structure": {"cell": {"a": 9.313, "b": 6.766, "c": 9.104}, "sites": [["C", "4a", 0.026, 0.1308, 0], ["C", "4a", 0.1863, 0.6941, 0.1112], ["C", "4a", 0.2397, 0.2245, 0.3522], ["H", "4a", 0.0115, -0.0069, 0.9403], ["H", "4a", 0.0625, 0.6948, 0.3348], ["H", "4a", 0.0644, 0.8482, 0.5744], ["H", "4a", 0.0493, 0.4293, 0.9527], ["H", "4a", 0.1196, 0.2768, 0.8238], ["H", "4a", 0.1253, 0.1222, 0.0626], ["H", "4a", 0.1202, 0.3004, 0.5428], ["H", "4a", 0.1488, 0.7556, 0.8228], ["H", "4a", 0.1713, 0.3273, 0.2918], ["H", "4a", 0.2156, 0.073, 0.3171], ["O", "4a", 0.068, 0.617, 0.0716], ["O", "4a", 0.2194, 0.7212, 0.246], ["N", "4a", 0.0333, 0.2973, 0.8955], ["N", "4a", 0.2185, 0.255, 0.5077]], "relaxed_in": "r²SCAN+rVV10", "starting_structure": "a measured one from the Crystallography Open Database"}, "ground_state": {"method": "r²SCAN+rVV10", "program": "dft", "energy_above_hull_meV_per_atom": 73, "band_gap_eV": 5.2, "magnetic_order": "none"}, "notes_on_the_results": {"notes": ["Spin–orbit coupling doesn't change the gap in r²SCAN on this structure, and so is taken not to change HSE06's."]}, "run_times": {"this_property": ["HSE06 single point with band energies (68 atoms, 12 k-points, bands at 7 k-points): 41 s on 16 vCPUs (AMD EPYC).", "r²SCAN single point (68 atoms, 16 k-points): 18 s on 4 vCPUs (AMD EPYC).", "r²SCAN single point (68 atoms, 72 k-points): 20 s on 16 vCPUs (AMD EPYC).", "r²SCAN single point with band energies, 2 runs (68 atoms, 16 k-points): 12 s (bands at 12 k-points) and 19 s (bands at 39 k-points) on 16 vCPUs (AMD EPYC).", "r²SCAN+SOC single point with band energies (68 atoms, 16 k-points, with a search for the band edges over many further k-points): 2.4 min on 16 vCPUs (AMD EPYC).", "Together these used 65 vCPU-minutes.", "Of these, the runs added for a study of the band edges with spin–orbit coupling (methods run: r²SCAN, r²SCAN+SOC) used 54 vCPU-minutes.", "A calculation may also rest on runs that weren't added for it."]}}